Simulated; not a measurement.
{"formula": "LiCdNbO4", "space_group": "Cmcm", "property": "Bader charges", "method": {"name": "r²SCAN, with Bader's analysis of the density", "program": "our DFT code", "known_error": "In our tests on over 100 crystals, our DFT code's and VASP's mean charges of an element differed by 0.01 e in the median, and by about 0.3 e at most, in perchlorates, where our DFT code's match a calculation with all the electrons."}, "notes": ["A Bader charge is not an oxidation state: in a salt it's usually smaller, and in an alloy it also counts how the atoms share the space.", "Our own script averages the atoms' charges, and gives any maximum of the density on a bond between two like atoms of a non-metal or metalloid to those atoms.", "The remaining notes are on the crystal's structure and ground state.", "In a wide-gap oxide of Ti, V, Nb, Ta, Mo or W, the gap in r²SCAN is typically 0 to 15% below the measured edge of absorption, by our tests."], "structure": {"cell": {"a": 6.154, "b": 9.178, "c": 6.535}, "sites": [["Li", "4c", 0, 0.3378, 0.25], ["Cd", "4a", 0, 0, 0], ["Nb", "4c", 0, 0.6434, 0.25], ["O", "8f", 0, 0.2468, 0.5151], ["O", "8g", 0.2311, 0.5104, 0.25]], "relaxed_in": "r²SCAN", "starting_structure": "a calculated one from the Alexandria database"}, "values": {"mean_charges_e": {"Li": 0.9, "Cd": 1.39, "Nb": 2.67, "O": -1.24}, "mean_basin_volumes_Å3": {"Li": 3.3, "Cd": 14.1, "Nb": 11.6, "O": 15.8}}, "ground_state": {"method": "r²SCAN", "program": "our DFT code", "energy_above_hull_meV_per_atom": 59, "magnetic_order": "none"}, "run_times": {"this_property": ["Our DFT code, r²SCAN single point with Bader charges (14 atoms, 192 k-points): 7 s on 4 vCPUs (AMD EPYC)."]}}